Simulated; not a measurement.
{"formula": "Zr3TiMn8", "space_group": "P3m1", "property": "magnetic ground state among collinear orders", "method": {"name": "r²SCAN", "program": "dft", "known_error": "On metals of V to Ni other than oxides and halides in our tests, it told rightly whether a magnet has a net moment or is an antiferromagnet in 82 of 96, made strong magnets' net moments 14% too large on average, and gave moments to 13 of 22 that have no magnetic order. Its competing phases and elements may have used any of our builds. Put on one zero, their energies agreed within 0.13 meV per atom in nine of ten, but about one magnetic run in fifty ended in another state."}, "notes": ["The moments are spins alone, and a site's is that within a sphere whose radius is about 0.4 of its atom's shortest bond.", "A label such as Zr1 counts that element's sites, in the structure's order.", "Plain r²SCAN's moments in the antiferromagnetic metals that we tested were about right where the measured ones are large, but 1 to 2 μB too high where those are about 2 μB or less. Plain r²SCAN also gives moments, small or large, to many metals that have no magnetic order.", "r²SCAN's large moments on Mn made several metals' volumes over 5% too large in our tests."], "caution": "Some of these results are doubtful; see the notes after them.", "values": {"magnetic_order": "antiferromagnetic", "kind_of_order_is_decided_in_this_method": true, "net_moment_μB_per_formula_unit": 0.0, "site_moments_μB": {"Zr1": [0.26, -0.26], "Zr2": [0.3, -0.3], "Zr3": [0.25, -0.25], "Ti": [0.79, -0.79], "Mn1": [3.35, -3.35], "Mn2": [3.23, -3.23], "Mn3": [3.24, -3.24, 3.16, -3.16], "Mn4": [3.25, -3.25, 3.14, -3.14]}, "list_of_orders": [{"order": "the ground state's order (spins opposed in 2/3 of the Mn3–Mn3 pairs at 2.52 Å, all of the Mn2–Mn4 pairs at 2.54 Å, all of the Mn1–Mn4 pairs at 2.60 Å and 2/3 of the Mn3–Ti pairs at 2.98 Å)", "energy_meV_per_magnetic_atom": -155}, {"order": "spins opposed in none of the Mn3–Mn3 pairs at 2.52 Å, all of the Mn2–Mn4 pairs at 2.54 Å, all of the Mn1–Mn4 pairs at 2.60 Å and all of the Mn3–Ti pairs at 2.98 Å (1.3 μB on Ti)", "energy_meV_per_magnetic_atom": -115}, {"order": "spins opposed in 2/3 of the Mn3–Mn3 pairs at 2.52 Å, 2/3 of the Mn2–Mn4 pairs at 2.54 Å, 1/3 of the Mn1–Mn4 pairs at 2.60 Å and 2/3 of the Mn3–Ti pairs at 2.98 Å (0.2 μB on Ti)", "energy_meV_per_magnetic_atom": -82}, {"order": "Mn opposed to Ti (spins opposed in none of the Mn3–Mn3 pairs at 2.52 Å, none of the Mn2–Mn4 pairs at 2.54 Å, none of the Mn1–Mn4 pairs at 2.60 Å and all of the Mn3–Ti pairs at 2.98 Å) (1.6 μB on Ti)", "energy_meV_per_magnetic_atom": 0}]}, "structure": {"cell": {"a": 5.185, "c": 8.28}, "sites": [["Zr", "1a", 0, 0, 0], ["Zr", "1a", 0, 0, 0.3666], ["Zr", "1b", "1/3", "2/3", 0.512], ["Ti", "1b", "1/3", "2/3", 0.8686], ["Mn", "1c", "2/3", "1/3", 0.4364], ["Mn", "1c", "2/3", "1/3", 0.9353], ["Mn", "3d", 0.4953, 0.5047, 0.1829], ["Mn", "3d", 0.8373, 0.1627, 0.69]], "relaxed_in": "r²SCAN", "starting_structure": "a calculated one from the Materials Project"}, "ground_state": {"method": "r²SCAN", "program": "dft", "energy_above_hull_meV_per_atom": 2}, "notes_on_the_results": {"notes": ["By their coarse meshes of k-points, the list's energies can be several meV off.", "Spins are opposed in 2/3 of the Mn3–Mn3 pairs at 2.52 Å and in 2/3 of the Mn4–Mn4 pairs at 2.53 Å.", "This is the lowest state found from 90 collinear starts. The list's distances and energies, per Mn, are from rougher runs with fewer k-points, on one structure close to the final one. With the two compared states relaxed and with the full k-points, this state lies 256 meV per Mn below the state that parallel spins led to. Some spins of a parallel start turned over by themselves, so there is no relaxed parallel state to compare with. The list leaves out further states, from −65 up.", "By our own fit to the orders' energies, the couplings compete. So a non-collinear order, which this search leaves out, may be lower.", "In its magnetic order, a distortion strains the crystal by up to 1.3% and shifts atoms by up to 0.10 Å, which is averaged out in the structure that is given."]}}